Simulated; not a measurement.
{"formula": "C12H4CoS12", "space_group": "P-1", "property": "relaxed structure and formation energy", "method": {"name": "r²SCAN+rVV10", "program": "dft", "known_error": "On molecular and organic crystals with hydrogen in our tests, none with a Hubbard U, it put 14 formation energies 0.1 eV per atom below their measured enthalpies, and made volumes 5% too small, on average. Its competing phases and elements may have used any of our builds. Put on one zero, their energies agreed within 0.13 meV per atom in nine of ten, but about one magnetic run in fifty ended in another state."}, "notes": ["The hull is built from a list of measured and predicted phases of these elements, in the same method. Most of those were relaxed by a learned potential and then loosely by DFT, which in a few left the potential's cell as it was.", "In our tests the cohesive energies of 22 transition metals missed by 0.4 eV per atom on average, and a compound carries its elements' errors in proportion.", "The cohesive energy is relative to free atoms, and not to free molecules.", "An organic compound can lie far above the hull and still keep, since its bonds change only over high barriers.", "The groups are judged by their atoms' distances, and leave out bonds to metals.", "A label such as C1 counts that element's sites, in the structure's order.", "Our list of phases has no other structure of this formula, so none was compared.", "Without a U, r²SCAN+rVV10 can turn an insulating salt or complex with moments into a metal.", "r²SCAN+rVV10 can give a metal moments that are too large, or that the real one lacks, and can choose the wrong order."], "caution": "Some of these results are doubtful; see the notes after them.", "structure": {"cell": {"a": 7.657, "b": 10.79, "c": 11.657, "alpha": 66.27, "beta": 83.37, "gamma": 79.05}, "sites": [["Co", "2i", 0.2083, 0.0022, 0.0194], ["C", "2i", 0.0906, 0.3568, 0.1518], ["C", "2i", 0.1199, 0.081, 0.7452], ["C", "2i", 0.1152, 0.306, 0.3841], ["C", "2i", 0.1235, 0.2459, 0.5121], ["C", "2i", 0.1343, 0.4704, 0.1539], ["C", "2i", 0.1716, 0.1974, 0.7431], ["C", "2i", 0.3216, 0.7934, 0.2769], ["C", "2i", 0.3596, 0.5331, 0.8654], ["C", "2i", 0.364, 0.9139, 0.2742], ["C", "2i", 0.3793, 0.7461, 0.5056], ["C", "2i", 0.3996, 0.6492, 0.8642], ["C", "2i", 0.386, 0.6894, 0.6334], ["H", "2i", 0.0713, 0.3407, 0.0686], ["H", "2i", 0.1532, 0.5626, 0.0729], ["H", "2i", 0.336, 0.4441, 0.9485], ["H", "2i", 0.4111, 0.6707, 0.9459], ["S", "2i", 0.0655, 0.2227, 0.2943], ["S", "2i", 0.0884, 0.9465, 0.8861], ["S", "2i", 0.0794, 0.0813, 0.6011], ["S", "2i", 0.1629, 0.4714, 0.2981], ["S", "2i", 0.1842, 0.3304, 0.597], ["S", "2i", 0.2179, 0.211, 0.8771], ["S", "2i", 0.2646, 0.7837, 0.1434], ["S", "2i", 0.3273, 0.6574, 0.4218], ["S", "2i", 0.3601, 0.0556, 0.1377], ["S", "2i", 0.3441, 0.5233, 0.7227], ["S", "2i", 0.4164, 0.9125, 0.4155], ["S", "2i", 0.433, 0.7779, 0.7195]], "relaxed_in": "r²SCAN+rVV10", "before_relaxation": {"source": "a measured one from the Crystallography Open Database", "space_group": "P-1", "cell": {"a": 7.732, "b": 10.95, "c": 11.716, "alpha": 66.03, "beta": 83.52, "gamma": 79.73}, "sites": [["Co", "2i", 0.2067, 0.0004, 0.0182], ["C", "2i", 0.1007, 0.3391, 0.1609], ["C", "2i", 0.1057, 0.0866, 0.7481], ["C", "2i", 0.1088, 0.3014, 0.3902], ["C", "2i", 0.1279, 0.2419, 0.5146], ["C", "2i", 0.1303, 0.4581, 0.1594], ["C", "2i", 0.1705, 0.1916, 0.7444], ["C", "2i", 0.3245, 0.798, 0.2759], ["C", "2i", 0.336, 0.5354, 0.8687], ["C", "2i", 0.3668, 0.9103, 0.2729], ["C", "2i", 0.3725, 0.7465, 0.5056], ["C", "2i", 0.3888, 0.6439, 0.8686], ["C", "2i", 0.3897, 0.6862, 0.6337], ["H", "2i", 0.0791, 0.3124, 0.0832], ["H", "2i", 0.1462, 0.5541, 0.0801], ["H", "2i", 0.3038, 0.4435, 0.9477], ["H", "2i", 0.4017, 0.6717, 0.9472], ["S", "2i", 0.061, 0.2145, 0.3034], ["S", "2i", 0.0797, 0.9506, 0.8891], ["S", "2i", 0.0853, 0.0795, 0.6041], ["S", "2i", 0.1582, 0.4646, 0.3004], ["S", "2i", 0.1889, 0.3238, 0.598], ["S", "2i", 0.2265, 0.202, 0.8778], ["S", "2i", 0.2444, 0.7904, 0.1469], ["S", "2i", 0.3338, 0.6594, 0.4205], ["S", "2i", 0.3482, 0.0563, 0.1368], ["S", "2i", 0.3485, 0.519, 0.7237], ["S", "2i", 0.409, 0.9107, 0.4166], ["S", "2i", 0.4275, 0.7753, 0.7215]]}}, "values": {"formation_energy_eV_per_atom": 0.189, "energy_above_hull_meV_per_atom": 285, "cohesive_energy_eV_per_atom": 4.77, "band_gap_eV": 0.0, "states_at_fermi_level_per_eV_per_atom": 0.07, "unenhanced_sommerfeld_coefficient_mJ_per_K2_per_mol_of_atoms": 0.17, "density_g_per_cm3": 2.27, "volume_Å3_per_atom": 14.91, "magnetic_order": "antiferromagnetic", "kind_of_order_is_decided_in_this_method": true, "net_moment_μB_per_formula_unit": 0.0, "covalent_groups_of_non_metals_per_formula_unit": {"C6H2S6": 2}, "dimensions_of_bonding": 0, "is_polar": false, "nearest_neighbours_Å": {"C–H": 1.08, "C–C": 1.34, "C–S": 1.71, "Co–S": 2.2}, "neighbours": {"Co": "5 S (3 at 2.20, 1 at 2.22 and 1 at 2.47 Å) [CoS₅ square pyramid]", "C1, C5, C8 and C11": "1 H at 1.08 Å, 1 C at 1.34 Å and 1 S at 1.73 Å (C–C–S 117 to 118°)", "C2, C3, C4, C6, C7, C9, C10 and C12": "1 C at 1.37 to 1.39 Å and 2 S at 1.71 to 1.75 Å", "H1, H2, H3 and H4": "1 C at 1.08 Å", "S1, S3, S4, S5, S8, S10, S11 and S12": "2 C at 1.73 to 1.75 Å (95 to 96° apart)", "S2": "1 C at 1.73 Å and 2 Co at 2.22 and 2.47 Å", "S6, S7 and S9": "1 C at 1.71 Å and 1 Co at 2.20 Å (C–S–Co 101 to 102°)"}, "shortest_distances_of_other_pairs_Å": {"Co–Co": 3.28}, "lowest_mixture_of_other_formulas": [{"formula": "C", "share_of_atoms": 0.379}, {"formula": "S", "share_of_atoms": 0.345}, {"formula": "CH4", "space_group": "I-43m", "share_of_atoms": 0.172, "formation_energy_eV_per_atom": -0.258, "structure_is_from": "the Materials Project"}, {"formula": "CoS2", "space_group": "Pa-3", "share_of_atoms": 0.103, "formation_energy_eV_per_atom": -0.504, "structure_is_from": "the Materials Project"}], "energy_above_that_mixture_meV_per_atom": 285}, "measured": ["Measured at 300 K: a = 7.732 Å, b = 10.950 Å, c = 11.716 Å, α = 66.03°, β = 83.52° and γ = 79.73° (Inorganic Chemistry, 2008; COD 4303999). The relaxed volume is 2.9% smaller. In the measured cell, the relaxed fractional coordinates put every atom but H within 0.19 Å of its measured place, and every H within 0.29 Å. A measured place of H is often rough, above all where it was found with X-rays, which hardly see H and put it too near the atom that it is bonded to. One C atom's nearest C in the measured crystal lies at 1.31 Å, and in the relaxed one those two lie 1.39 Å apart. Either the calculation or the measurement may be at fault, since published coordinates are often much less sure than the cell."], "notes_on_the_results": {"notes": ["DFT reaches this structure both by itself and after a learned potential has taken the relaxation's first steps. No distortion of lower symmetry was looked for, except any that an order of spins or orbitals brings, so the crystal may be unstable against one.", "The states at the Fermi level are averaged over about 0.1 eV. Its bands overlap so little that this average may be what gives it most of them, so they and the Sommerfeld coefficient are only rough.", "Some of its opposed spins lie within one molecule or ion, so they may only be paired there, with no long-range order.", "Through its 5 S, Co shares an edge with 1 Co. That count leaves out C.", "The strongest bonds, judged by their lengths, form separate Co₂C₂₄H₈S₂₄ groups, and the shortest contact between those is H–H at 2.28 Å. Between atoms other than H it is S–S at 3.32 Å.", "The formation energy is relative to ferromagnetic fcc Co (lower in r²SCAN+rVV10 than its usual form), graphite, H₂ molecules and orthorhombic S₈.", "Any gap is under 0.05 eV, as the valence and conduction bands touch or nearly do. They are at most 0.02 eV apart."]}, "run_times": {"relaxation_and_ground_state": ["The learned potential PET-OMat, first guess at the structure, which DFT may not use (58 atoms): 33 s on 4 vCPUs (Intel Xeon).", "r²SCAN+rVV10 single point, 54 runs: from 18 s (58 atoms, 8 k-points, spin-polarised) to 2.6 min (116 atoms, 24 k-points, spin-polarised, light settings) on 16 vCPUs, summing to 65 min.", "r²SCAN+rVV10 relaxation, 6 runs (58 atoms, spin-polarised): from 77 s (120 k-points, 2 steps) to 7.7 min (36 k-points, 14 steps) on 16 vCPUs, summing to 29 min.", "r²SCAN+rVV10 single point with band energies, 3 runs (58 atoms, 120 k-points, spin-polarised): from 4.0 min (bands at 30 k-points) to 12 min (bands at 186 k-points) on 16 vCPUs (Intel Xeon), summing to 22 min.", "Together these used 31 vCPU-hours."]}}